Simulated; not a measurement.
{"title": "Diffusion of Pt through orthorhombic MoN, by Mo vacancies", "series": ["Guests in orthorhombic MoN, on the Mo site", "Pt in conducting nitrides, on a metal's site"], "method": "Plane-wave PAW DFT in our DFT code, in a neutral periodic cell of the ideal crystal, of fixed size, at 0 K, with no zero-point energy or spin–orbit coupling. The learned potential PET-OMat-S 1.0 proposed starting structures, and gives none of the values. r²SCAN relaxed them with quicker settings: a 2×2×2 k-mesh, a smearing of 0.2 eV, coarser grids, larger cores for a host's late metals, and plane waves that fade out around 390 eV. r²SCAN's energies are single points at those structures, on a 7×7×6 mesh (interpolated from a coarser one) with that cutoff at 570 eV and a search for lower electronic and magnetic states, and are extrapolated from a smearing of 0.1 eV to none. PBEsol, RPBE and optB86b-vdW gave single points on the coarse mesh, with spin only where r²SCAN has moments and with those structures stretched to each one's own lattice, and take r²SCAN's correction for the mesh.", "search": "The potential found 23 forms and tried 121 paths between them. r²SCAN then made 23 relaxations, screened the saddles that could matter by single points, and made 23 climbing-image elastic bands, from bent starts. No saddle's vibrations were calculated. The search allows one vacancy, within 4.8 Å of the guest, and at most one host atom on a wrong site, so it leaves out clusters of vacancies. This is diffusion through the perfect lattice, while in a real film grain boundaries are often much faster.", "definitions": "The migration barrier is the highest saddle of the lowest path found on which the guest can travel without end, over the defect's lowest form. The pair has to travel as a whole, so the vacancy must also get round the guest, or leave it and come back. A binding energy is positive where the two attract. The activation energies are the highest saddle over the lone guest on its site, with and without the cost of making the vacancy, and hold at low temperature while few guests are paired. But where a vacancy costs less than the binding energy, most guests on these sites are paired in equilibrium, so the one with equilibrium vacancies counts from the pair, and equals the migration barrier. Clusters aren't allowed for. A guest that prefers another sort of site has to pay that difference too. A removed host atom goes to a reservoir at either of two limits. Each is where the host meets that pure element (body-centred cubic Mo; N₂ gas) or, if that comes first, where the other element's vacancies cost nothing. Each method has its own limits, which are named as in r²SCAN. These are outer bounds, which ignore antisites, the host's other compounds and any that the guest would form. A relaxation volume is by how much the defect would swell the crystal at a fixed shape (which the bulk modulus also assumes), and directions are on the conventional cell's three axes.", "known_errors": "Against measurements, the main method's activation energies with equilibrium vacancies, taken at a pure element's chemical potential or midway between the two and not at these records' narrower limits, were 51% off on average (2.25 eV, and at worst 101% too high, for Mo in MoSi₂) for 10 cases in TiC, ZrC, NbC, NiAl, MoSi₂, TiSi₂, CoSi₂ and TiN, and 9 were too high. That misses our mark for the values. The other functionals erred alike. The cell's size and the search's limits explain a part. The rest, which wasn't tested, is probably that real samples are off stoichiometry, and diffuse by clusters of defects or along boundaries. So diffusion in a real film may be many decades faster. The barrier wasn't checked apart from the other terms. In tests, a final mesh 1.6 times as dense moved 9 barriers by 0.01 eV on average (0.4% of their size, and 0.03 eV at most), and 21 vacancies' formation energies by 0.03 eV on average (1.4% of their size, and 0.13 eV at most). Cells of twice the size moved 14 barriers by 0.09 eV on average (3.0% of their size, and 0.39 eV at most), and 12 vacancies' formation energies by 0.07 eV on average (2.3% of their size, and 0.29 eV at most). VASP in our DFT code's place moved 7 barriers by 0.01 eV on average (0.3% of their size, and 0.02 eV at most), and 4 vacancies' formation energies by 0.01 eV on average (0.3% of their size, and 0.02 eV at most). The search can miss a lower path or form. Of 53 routes that a test searched again, twice as hard and with other potentials, 4 ended with a saddle or a resting form over 0.1 eV lower, and 2 with one that much higher, by up to 23% of the barrier. Binding energies are less sure in proportion. The denser mesh moved 7 of them by 0.03 eV on average (9% of their size, and 0.06 eV at most), and the larger cells moved 10 by 0.04 eV (10%, and 0.14 eV at most).", "doubts": ["Some of these results are doubtful; see the notes after them."], "host": {"name": "orthorhombic MoN", "structure": "MnP type, a distortion of the NiAs stacking, as a model of the hexagonal δ phase, which is unstable at 0 K in r²SCAN", "space_group": "Pnma (62)", "r²SCAN lattice constants, Å": [5.619, 2.854, 5.016], "r²SCAN bulk modulus, GPa": 355, "supercell": "96 sites, at least 10.24 Å from their images", "formation energy, eV per atom": {"r²SCAN": -0.51, "PBEsol": -0.6, "RPBE": -0.22, "optB86b-vdW": -0.59}, "r²SCAN mean Bader charges, e": {"Mo": 1.48, "N": -1.48}, "r²SCAN chemical potentials, in eV from the pure elements'": {"Mo-rich": {"Mo": 0.0, "N": -1.03}, "N-rich": {"Mo": -1.03, "N": 0.0}}}, "values": {"migration barrier, eV": {"r²SCAN": 2.88, "PBEsol": 3.09, "RPBE": 2.79, "optB86b-vdW": 2.95}, "vacancy's formation energy, eV": {"against pure Mo": {"r²SCAN": 1.04, "PBEsol": 1.07, "RPBE": 0.53, "optB86b-vdW": 1.08}, "Mo-rich": {"r²SCAN": 1.04, "PBEsol": 1.07, "RPBE": 0.53, "optB86b-vdW": 1.08}, "N-rich": {"r²SCAN": 0.01, "PBEsol": 0.0, "RPBE": 0.09, "optB86b-vdW": 0.0}}, "activation energy with equilibrium vacancies, eV": {"Mo-rich": {"r²SCAN": 2.99, "PBEsol": 3.5, "RPBE": 2.79, "optB86b-vdW": 3.35}, "N-rich": {"r²SCAN": 2.88, "PBEsol": 3.09, "RPBE": 2.79, "optB86b-vdW": 2.95}}, "binding energy of the lowest pair, eV": {"r²SCAN": 0.92, "PBEsol": 0.66, "RPBE": 0.76, "optB86b-vdW": 0.67}, "activation energy at a fixed concentration of vacancies, eV": {"r²SCAN": 1.96, "PBEsol": 2.43, "RPBE": 2.02, "optB86b-vdW": 2.28}, "r²SCAN binding energy of a pair 4.04 Å apart, partly with the quicker settings, eV": 0.05, "directions": "That barrier is for travel along [0 1 0] or any equivalent. A vacancy that goes further than 4.8 Å from the guest wasn't tried, and might open more directions at that barrier.", "migration barrier within the (1 0 0) plane or any equivalent (an upper bound), eV": {"r²SCAN": 3.26, "PBEsol": 3.22, "RPBE": 2.89, "optB86b-vdW": 3.11}, "migration barrier in all three dimensions (an upper bound), eV": {"r²SCAN": 3.36, "PBEsol": 3.3, "RPBE": 3.02, "optB86b-vdW": 3.19}, "agreement": "r²SCAN, PBEsol, RPBE and optB86b-vdW put the migration barrier from 2.79 to 3.09 eV, a spread of 10% of r²SCAN's value."}, "rates": {"about": "Each is log₁₀ of a rate in s⁻¹, as ν exp(−E/kT) with that functional's energy. ν is 6.4 THz, the frequency in a sine-shaped well of the limiting hop's r²SCAN height, length and mass. That leaves out the entropy and the number of equivalent hops, which can add two or more decades, and an error of 0.1 eV is 0.75 decades at 400 °C.", "one pair's passages over the highest saddle": {"100 °C": {"r²SCAN": -26.0, "PBEsol": -28.9, "RPBE": -24.8, "optB86b-vdW": -27.0}, "400 °C": {"r²SCAN": -8.7, "PBEsol": -10.3, "RPBE": -8.1, "optB86b-vdW": -9.3}, "800 °C": {"r²SCAN": -0.7, "PBEsol": -1.7, "RPBE": -0.3, "optB86b-vdW": -1.1}}}, "the lowest form, in r²SCAN": {"form": "The guest is on a site of Mo, 0.64 Å from its centre. Empty site: Mo (2.2 Å from the guest).", "guest's nearest atoms' distances, Å": {"N": [1.97, 2.05, 2.06]}, "guest's Bader charge, e": 0.45, "guest's Bader volume, Å³": 15.8, "guest's moment, μB": 0.0, "relaxation volume, Å³": -0.9, "atoms around the guest (x y z from it, Å)": "N 0.83 -0.01 1.79; N 0.76 1.54 -1.12; N 0.74 -1.56 -1.11; N -1.97 -0.01 -1.86; Mo -0.64 1.48 2.20; Mo -0.65 -1.50 2.19; N -2.27 1.47 0.72; N -2.26 -1.48 0.72; Mo -0.65 2.79 -0.03; Mo -0.65 -2.83 -0.04; Mo -0.62 1.46 -2.78; Mo -0.62 -1.47 -2.80; N 0.89 2.83 1.45; N 0.89 -2.85 1.45; Mo -3.41 -0.01 -0.31"}, "the highest saddle, in r²SCAN": {"on a hop in which": "an atom of Mo moves 1.75 Å", "that atom's nearest atoms' distances, Å": {"N": [1.89, 2.02, 2.04]}, "guest's nearest atoms' distances, Å": {"N": [2.11, 2.13, 2.23, 2.25, 2.45, 2.59], "Mo": [2.69, 2.73]}, "guest's Bader charge, e": 0.51, "guest's Bader volume, Å³": 14.8, "guest's moment, μB": 0.02, "relaxation volume, Å³": 1.3, "atoms around the guest (x y z from it, Å)": "N -1.42 1.41 0.67; N -1.34 -1.49 0.71; N 1.40 1.40 -1.01; N 1.44 -1.44 -0.97; N -1.38 -0.03 -2.02; N 2.10 -0.02 1.51; Mo 0.62 0.48 2.57; Mo -2.71 -0.06 -0.34; Mo 0.12 2.95 -0.04; Mo 2.94 0.02 -0.33; Mo 0.11 -2.96 0.02; Mo 0.10 1.36 -2.82; Mo 0.11 -1.41 -2.84; N -1.21 -0.07 3.22; N 1.49 2.70 1.53"}, "path": {"about": "Energies here are r²SCAN's with the quicker settings, over form A, which is the lowest with the final ones. These hops can be repeated without end, and each round advances the guest by 1.43 Å along [0 1 0] on average.", "forms": {"A": {"energy, eV": 0.0, "form": "The guest is on a site of Mo, 0.64 Å from its centre. Empty site: Mo (2.2 Å from the guest)."}, "B": {"energy, eV": 0.38, "form": "The guest lies off the sites, 0.97 Å from the nearest. Empty sites: Mo (1.0 Å from the guest), Mo (1.7 Å from the guest)."}, "C": {"energy, eV": 2.31, "form": "The guest is on a site of Mo, 0.29 Å from its centre. Empty or shared sites: Mo (2.5 Å from the guest), Mo (2.5 Å from the guest). An atom of Mo (2.7 Å from the guest) lies off the sites, 1.92 Å from an atom of N."}}, "hops": [{"from": "B", "to": "C", "in which": "an atom of Mo moves 1.75 Å", "top, eV": 2.88}, {"from": "C", "to": "B", "in which": "an atom of Mo moves 1.75 Å", "top, eV": 2.88}, {"from": "B", "to": "B", "in which": "the guest moves 0.73 Å", "top, eV": 0.42}]}, "notes_on_the_results": {"doubts": ["With the quicker settings the perfect supercell distorts by itself, and gains 0.07 eV. Its defects may distort it differently, so their energies are uncertain by about that much.", "The final run for the highest saddle fell 0.07 eV into another electronic or magnetic state, and the atoms weren't relaxed again.", "The final run for another saddle fell 0.13 eV into another electronic or magnetic state, and the atoms weren't relaxed again."]}, "run_times": ["r²SCAN relaxation of the perfect supercell, in our DFT code (96 atoms): 48 s on 16 vCPUs (AMD EPYC).", "r²SCAN single points at the full cutoff, on the fine mesh with a search for lower electronic states, and on the coarse mesh, in our DFT code, 10 runs (95 to 96 atoms): 700 to 2,505 s each on 16 vCPUs (AMD EPYC, Intel Xeon).", "single points in PBEsol, RPBE, optB86b-vdW, in our DFT code, 4 runs (95 to 96 atoms): 85 to 6,406 s each on 8 vCPUs (AMD EPYC, AMD EPYC 9755, Intel Xeon).", "relaxations of a reference crystal or molecule in each functional, in our DFT code, 8 runs (1 to 8 atoms): 7 to 289 s each on 8 vCPUs (AMD EPYC, Intel Xeon).", "a search for forms and paths with the learned potential PET-OMat-S 1.0, which only proposes structures (95 atoms): 1,577 s on 8 vCPUs (AMD EPYC).", "a stretch of the search for the lowest path, which is many r²SCAN relaxations and elastic bands, in our DFT code, 4 runs (95 atoms): 1,553 to 3,129 s each on 16 vCPUs (AMD EPYC, Intel Xeon).", "a search for single sites' forms with the learned potential PET-OMat-S 1.0, which only proposes structures, 2 runs (95 to 96 atoms): 79 to 493 s each on 4 vCPUs (AMD EPYC).", "r²SCAN relaxations of one site, in our DFT code, 2 runs (95 to 96 atoms): 68 to 112 s each on 8 vCPUs (AMD EPYC)."]}